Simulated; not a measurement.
{"formula": "Tl3Y3SnS8", "space_group": "R-3m", "property": "band gap", "method": {"name": "HSE06, without phonons or spin–orbit coupling, but for the values that name the coupling", "program": "dft", "known_error": "In our tests on 27 semiconductors to which it gave under 1 eV, HSE06 missed the measured gap by 0.2 eV on average."}, "notes": ["The change that spin–orbit coupling makes to the gap is from HSE06 made self-consistent with it.", "Coordinates of k are in the reciprocal axes of the conventional cell."], "structure": {"cell": {"a": 7.863, "c": 22.67}, "sites": [["Tl", "9d", 0.5, 0, 0.5], ["Y", "9e", 0.5, 0, 0], ["Sn", "3a", 0, 0, 0], ["S", "6c", 0, 0, 0.2672], ["S", "18h", 0.158, 0.842, 0.0644]], "relaxed_in": "r²SCAN+rVV10", "starting_structure": "a calculated one from the Alexandria database"}, "values": {"band_gap_eV": 0.68, "gap_type": "indirect, but nearly direct", "valence_top_at": "zone-boundary point k = (0, 0, 1.5)", "conduction_bottom_at": "Γ", "least_direct_gap_eV": 0.71, "least_direct_gap_at": "zone-boundary point k = (0, 0, 1.5)", "band_gap_with_spin_orbit_eV": 0.67, "least_direct_gap_with_spin_orbit_eV": 0.7}, "ground_state": {"method": "r²SCAN+rVV10", "program": "dft", "energy_above_hull_meV_per_atom": 37, "band_gap_eV": 0.23, "band_gap_with_spin_orbit_eV": 0.22, "magnetic_order": "none"}, "notes_on_the_results": {"notes": ["The coupling changes the ground state's gap by at most a third, and on average narrows its direct gaps by under a third of the least one, so the bands are taken not to be inverted by it."]}, "run_times": {"this_property": ["HSE06 single point (15 atoms, 50 k-points): 29 s on 16 vCPUs (Intel Xeon).", "HSE06 single point with band energies, 5 runs (15 atoms): from 18 s (16 k-points, bands at 1 k-point) to 66 s (50 k-points, bands at 3 k-points) on 16 vCPUs (Intel Xeon), summing to 2.8 min.", "HSE06+SOC single point with band energies, 2 runs (15 atoms, 25 k-points): 1.7 min (bands at 1 k-point) and 2.7 min (bands at 3 k-points) on 32 vCPUs (Intel Xeon).", "Together these used 3.2 vCPU-hours."]}}